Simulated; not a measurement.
{"formula": "YNiPdSn", "space_group": "F-43m", "property": "optical response and colour of a metal", "method": {"name": "r²SCAN", "program": "dft", "known_error": "In our tests on 21 metals, its reflectance near 633 nm missed the measured one by 4 percentage points in the median, but by 19 to 28 in copper, TiN and AuAl₂, and in an earlier test by 38 in VN."}, "notes": ["The spectrum is that of independent particles, without local fields or spin–orbit coupling. The free electrons' damping isn't calculated, but taken as 0.1 eV. The transitions between bands are smeared by 0.1 eV, and their lifetimes, which would smooth peaks and dips, are left out.", "A reflectance is a flat surface's at normal incidence, and the colour is that of its mirror reflection in daylight. They and ε are means over polarisations. The film is free-standing and has that mean ε, and the sunlight is AM1.5G. The sphere is far smaller than the wavelength, and a value for a range is a mean over photon energy. The dip is the lowest clear local minimum from 390 to 750 nm, and its place is only rough.", "The lowest plasmon is taken as the first energy at which ε₁ rises through zero with an ε₂ under 2, or under 5 if that zero is sharp. The strongest peak of energy loss can lie far higher. Over 8 eV ε₁ often grazes zero, so the plasmon can be many eV wide, and another zero could have counted. Its energy hasn't been tested against measurement."], "structure": {"cell": {"a": 6.613}, "sites": [["Y", "4a", 0, 0, 0], ["Ni", "4c", 0.25, 0.25, 0.25], ["Pd", "4d", 0.75, 0.75, 0.75], ["Sn", "4b", 0.5, 0.5, 0.5]], "relaxed_in": "r²SCAN", "starting_structure": "a calculated one from the Open Quantum Materials Database"}, "values": {"unscreened_plasma_energy_of_free_electrons_eV": 4.12, "lowest_plasmon_eV": 13.1, "interband_onset_eV": null, "reflectance_percent": {"450 nm": 34, "550 nm": 57, "633 nm": 57, "650 nm": 57}, "permittivity_at_633_nm": {"ε1": -4.6, "ε2": 17}, "dip_in_reflectance": {"wavelength_nm": 400, "reflectance_percent": 29}, "interband_ε2": {"0.5 eV": 52, "0.75 eV": 36, "1 eV": 28, "1.25 eV": 25, "1.5 eV": 21, "2 eV": 17, "3 eV": 6.7, "5 eV": 11}, "plasmonic_quality_−ε1/ε2_at_633_nm": 0.27, "colour_CIELAB": {"L*": 79, "a*": -4, "b*": 22, "C*": 22}, "sunlight_absorbed_by_an_opaque_piece_percent": 44, "daylight_through_a_10_nm_film_percent": 34, "absorption_of_a_small_sphere_in_water_um2_per_um3": {"400 to 700 nm": 24, "700 to 1350 nm": 6.0}, "mean_interband_ε2_from_800_to_2500_nm": 31}, "ground_state": {"method": "r²SCAN", "program": "dft", "energy_above_hull_meV_per_atom": 110, "magnetic_order": "none"}, "notes_on_the_results": {"notes": ["The mean ε₁ first rises through zero at 2.69 eV, but with an ε₂ of 7.0 that is too damped to count as a plasmon. The lowest zero that is sharp, or has little loss, is the plasmon at 13.10 eV.", "Up to 8 eV, the mean ε₂ of the transitions between bands has a local peak of 13 at 4.8 eV. It is already over 1 at 0.3 eV, the lowest energy that is looked at, so no onset is given. A clear window, in which it stays under 1 just above the plasmon, is looked for only where the plasmon lies under 5 eV.", "Between 0.5 and 5 eV, a small sphere of it in water absorbs with its most prominent peak at 2.60 eV, where its cross-section for each volume is 34 μm² per μm³ and ε is −0.89 + 7.4i. By 5 eV that cross-section has risen further, to 44. The sphere's plasmon needs ε₁ near −3.5 and a small ε₂."]}, "run_times": {"this_property": ["r²SCAN single point with independent-particle optics (4 atoms, 9×9×9 k-mesh, 68 bands, k·p interpolation between the k-points): 43 s on 4 vCPUs (Intel Xeon)."]}}